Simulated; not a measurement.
{"formula": "Ag6(PF6)F6", "space_group": "R-3", "property": "electric field gradients and quadrupole couplings", "method": {"name": "r²SCAN", "program": "dft", "known_error": "In our tests on 74 crystals, none a known magnet or with a U, 83 quadrupole couplings lay typically 10% from the measured ones, but small ones can be far off, and in four salts with nearly degenerate d orbitals Fe's Mössbauer splittings were mostly 1.6 to 3 times too large."}, "notes": ["The gradients are for atoms at rest. Vzz is the tensor's principal value of largest size. A site's number counts its element's sites in the structure's order.", "The gradients are those of the magnetic state, whose order, uneven filling of the orbitals or slight distortion can give a site a gradient or an asymmetry that the structure's symmetry forbids. Where it makes a site's atoms differ, the largest is given.", "The remaining notes are on the crystal's structure and ground state.", "Without a U, r²SCAN can turn an insulating oxide or halide with moments into a metal.", "r²SCAN can give a metal moments that are too large, or that the real one lacks, and can choose the wrong order."], "caution": "Some of these results are doubtful; see the notes after them.", "structure": {"cell": {"a": 10.162, "c": 9.774}, "sites": [["Ag", "18f", 0.0343, 0.2412, 0.6434], ["P", "3a", 0, 0, 0], ["F", "18f", 0.0174, 0.2319, 0.3926], ["F", "18f", 0.0571, 0.1492, 0.9045]], "relaxed_in": "r²SCAN", "starting_structure": "a calculated one from the Open Quantum Materials Database"}, "values": {"sites": {"Ag": {"Vzz_1e21_V_per_m2": -6.57, "asymmetry": 0.57, "Vzz_axis": "towards a neighbouring F"}, "P": {"Vzz_1e21_V_per_m2": 0.02}, "F1": {"Vzz_1e21_V_per_m2": 5.85, "asymmetry": 0.47}, "F2": {"Vzz_1e21_V_per_m2": 19.3, "asymmetry": 0.04}}}, "ground_state": {"method": "r²SCAN", "program": "dft", "energy_above_hull_meV_per_atom": 36, "magnetic_order": "ferromagnetic", "kind_of_order_is_decided_in_this_method": false}, "notes_on_the_results": {"notes": ["By Löwdin's projections, Ag's d orbitals hold 9.84 electrons, and dxy + dx²−y² − (dxz + dyz)/2 − dz² is +0.13, with z along the axis of Vzz. These counts move charge from anions to cations, so they compare only between sites with like neighbours, and to about 0.03 electron. A positive imbalance makes Vzz more positive, but uneven p orbitals, which aren't counted, often outweigh it.", "At P, F1 and F2, a coarser mesh of k-points may change the gradient by up to a quarter, or by 0.04 × 10²¹ V/m² where it is small.", "At P the asymmetry comes out as 0.00. Only Vzz is given as a value, and it shows only that the gradient is near zero, since in a metal so small a one may be mostly the k-mesh's noise.", "The remaining notes are on the crystal's structure and ground state.", "The magnetic order is undecided, since a rougher run with opposed spins, which are slight within the atomic spheres, ended near or below parallel spins and wasn't followed up.", "The ground state's Fermi level lies about 0.2 eV below a gap of about 1.5 eV, with 1 hole between them for every 19 atoms."]}, "run_times": {"this_property": ["r²SCAN single point with electric field gradients, 2 runs (19 atoms, spin-polarised): 40 s (320 k-points) and 2.5 min (800 k-points) on 16 vCPUs (AMD EPYC).", "r²SCAN single point (19 atoms, 320 k-points, spin-polarised): 60 s on 16 vCPUs (AMD EPYC).", "Together these used 66 vCPU-minutes."]}}